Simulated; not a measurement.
{"formula": "Rb2Cu(CO3)2", "space_group": "C2/m", "property": "relaxed structure and formation energy", "method": {"name": "r²SCAN", "program": "dft", "known_error": "On oxides and halides in our tests, it missed measured formation enthalpies by 0.07 eV per atom and volumes by 1% on average. Its competing phases and elements may have used any of our builds. Put on one zero, their energies agreed within 0.13 meV per atom in nine of ten, but about one magnetic run in fifty ended in another state."}, "notes": ["A learned potential took the relaxation's first steps, and DFT finished it. No distortion of lower symmetry was looked for, except any that an order of spins or orbitals brings, so the crystal may be unstable against one.", "The hull is built from a list of measured and predicted phases of these elements, in the same method. Most of those were relaxed by a learned potential and then loosely by DFT, which in a few left the potential's cell as it was.", "In our tests the cohesive energies of 22 transition metals missed by 0.4 eV per atom on average, and a compound carries its elements' errors in proportion.", "A label such as O1 counts that element's sites, in the structure's order.", "The formation energy is relative to bcc Rb, fcc Cu, graphite and O₂ molecules.", "Its gap is called direct or indirect in the zone of the magnetic cell, which is twice as large as the crystal's primitive cell and folds its bands.", "r²SCAN can choose the wrong magnetic order, or give one to a crystal that really has none."], "caution": "Some of these results are doubtful; see the notes after them.", "values": {"formation_energy_eV_per_atom": -1.59, "energy_above_hull_meV_per_atom": 9, "cohesive_energy_eV_per_atom": 5.01, "band_gap_eV": 1.63, "gap_is_direct": true, "least_direct_gap_eV": 1.63, "density_g_per_cm3": 3.49, "volume_Å3_per_atom": 15.34, "magnetic_order": "antiferromagnetic", "kind_of_order_is_decided_in_this_method": true, "net_moment_μB_per_formula_unit": 0.0, "dimensions_of_bonding": 3, "is_polar": false, "nearest_neighbours_Å": {"C–O": 1.25, "Cu–O": 1.94, "Rb–O": 2.85}, "neighbours": {"Rb": "7 O at 2.85 to 3.00 Å [2 more O at 3.46 Å]", "Cu": "4 O at 1.94 Å [CuO₄ square]", "C": "3 O (1 at 1.25 and 2 at 1.31 Å)", "O1": "1 C at 1.25 Å and 3 Rb (1 at 2.85 and 2 at 2.89 Å)", "O2": "1 C at 1.31 Å, 1 Cu at 1.94 Å (C–O–Cu 120°) and 2 Rb at 2.95 and 3.00 Å"}, "shortest_distances_of_other_pairs_Å": {"Rb–Cu": 3.64}, "lowest_mixture_of_other_formulas": [{"formula": "Rb2C2O5", "space_group": "P2_1", "share_of_atoms": 0.818, "formation_energy_eV_per_atom": -1.755, "structure_is_from": "our own calculations"}, {"formula": "CuO", "space_group": "C2/c", "share_of_atoms": 0.182, "formation_energy_eV_per_atom": -0.771, "structure_is_from": "the Materials Project"}], "energy_above_that_mixture_meV_per_atom": -14}, "structure": {"cell": {"a": 11.832, "b": 4.912, "c": 6.526, "beta": 117.19}, "sites": [["Rb", "4i", 0.1895, 0, 0.6906], ["Cu", "2a", 0, 0, 0], ["C", "4i", 0.495, 0, 0.2101], ["O", "4i", 0.3795, 0, 0.1599], ["O", "8j", 0.06, 0.2746, 0.2404]], "relaxed_in": "r²SCAN", "before_relaxation": {"source": "a calculated one from the Alexandria database", "space_group": "C2/m", "cell": {"a": 12.232, "b": 4.959, "c": 6.686, "beta": 118.71}, "sites": [["Rb", "4i", 0.1913, 0, 0.6954], ["Cu", "2a", 0, 0, 0], ["C", "4i", 0.4986, 0, 0.2124], ["O", "4i", 0.3854, 0, 0.1655], ["O", "8j", 0.0632, 0.2758, 0.2415]]}}, "notes_on_the_results": {"notes": ["Through its 4 O, Cu shares corners with 4 C. Through its 3 O, C shares corners with 2 Cu. That count leaves out Rb.", "The crystal lies 9 meV per atom above another structure of this formula, one built by analogy with a form of K₂CuC₂O₆, in space group Fdd2. That structure has a formation energy of −1.599 eV per atom and 15.5 Å³ per atom, and is listed with 22 atoms in its primitive cell. On its own mesh of k-points, that structure's gap is 1.6 eV in r²SCAN (a full calculation may find another magnetic order, and a gap that differs by about 1 eV).", "The relaxed crystal is itself among the listed phases, one from Alexandria.", "Without a U, the gap in r²SCAN of a compound with moments on an open d shell can be several times too narrow."]}, "run_times": {"relaxation_and_ground_state": ["The learned potential PET-MAD, first guess at the structure, which DFT may not use (11 atoms): 16 s on 4 vCPUs (AMD EPYC).", "r²SCAN single point, 7 runs (11 atoms): from 6 s (72 k-points, light settings) to 11 s (96 k-points, spin-polarised, light settings) on 4 vCPUs, summing to 67 s.", "r²SCAN single point, 8 runs (spin-polarised): from 5 s (22 atoms, 36 k-points, light settings) to 19 s (22 atoms, 120 k-points) on 16 vCPUs (AMD EPYC), summing to 73 s.", "r²SCAN relaxation, 2 runs (spin-polarised): 10 s (11 atoms, 120 k-points, 7 steps) and 13 s (22 atoms, 36 k-points, 6 steps) on 16 vCPUs (AMD EPYC).", "r²SCAN single point with band energies, 2 runs (22 atoms, 120 k-points, spin-polarised): 32 s (bands at 141 k-points) and 41 s (bands at 106 k-points) on 16 vCPUs (AMD EPYC).", "Together these used 51 vCPU-minutes."]}}